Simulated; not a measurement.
{"material": "amorphous Ti₀.₇Si₀.₃O₁.₂₂N₀.₅₂ on Ge", "family": "amorphous insulators on silicon, germanium and other cubic channels", "design": {"channel": "Ge", "host": "Ti", "guest": "Si", "share": 0.3, "nitrogen": 0.3}, "what": "one periodic stack of amorphous Ti₀.₇Si₀.₃O₁.₂₂N₀.₅₂ and Ge(001), with two interfaces", "formula": "Ti35Ge88N30O71Si15", "method": "A stack is periodic, with two abrupt interfaces on Ge(001), and has no native oxide, interlayer, hydrogen or fixed charge. The insulator has just enough extra anions to take the electrons of the faces' cut bonds. The insulator was melted and quenched between the faces by the learned potential PET-MAD, with every mass set to 25 u, under restraints that keep the channel whole, its back bonds free of anions, the anions apart and the film unpolarised. Then r²SCAN relaxed it for up to about eight steps at one k-point, with the channel's inner planes held, and lined up the two sides by the potentials at their atoms. The insulator's edges are medians over 6 cells of the glass alone, which PET-MAD quenched and r²SCAN relaxed. They are from PBE0 with 1/ε∞ of exact exchange, in one snapshot of PET-MAD's zero-point and 300 K vibrations. The channel's edges are HSE06's at r²SCAN's lattice, with the valence edge raised as spin–orbit coupling raises r²SCAN's. The code is our DFT code, but for the channel's lattice and spin–orbit shift and the glass's ε∞, which are VASP's.", "check_against_measurements": {"summary": "This method failed its check, against internal photoemission from one group on 12 channels and photoemission from seven groups on silicon. Between channels, a change in the insulator's conduction edge over the channel's valence edge was 0.68 eV off (root mean square), where 0.5 was allowed and predicting no change gives 0.70. A change of insulator was 0.69 eV off for electrons, against 0.64, and 0.87 for holes, against 0.92. Without silica, both were about twice as far off as predicting no change. Against internal photoemission, the conduction edges of insulators other than silica lay 0.5 eV too low on silicon, on average, and 0.5 eV too high on germanium. Barriers for holes were 0.7 eV too high on average, and Al₂O₃'s and HfO₂'s on silicon 0.9 to 2.3 eV too high. Nine of the alloy channels weren't compared, SiGe among them. The channel's gap, which the barrier for electrons subtracts, is unchecked, as are the density, the permittivity and the bonds.", "properties": {}}, "caveats": ["The potential feels no long-range field, and it sets where the ions near the interface end up, and so the interface's dipole. Melting eight pairs again in r²SCAN moved their mean barriers by up to 0.7 eV, and the standard errors leave that out.", "A stack has a gap if r²SCAN gives it over 0.3 eV at its one k-point. The others are averaged in, and the mean is unsound if they are the majority.", "By our own rule, a cell is partly crystallised if its cations' strongest Bragg peak is over half a perfect crystal's. Glassy ones have 0.15 to 0.4 of it, and some lie between.", "The hybrid's gaps of these glasses can miss those of real films by about 2 eV either way. Silica's is 9.9 eV against a measured 8.9 (Afanas'ev and Stesmans, 2000)."], "this_stack": {"electron_barrier_ev": 1.796, "hole_barrier_ev": 1.494, "r2scan_gap_at_one_k_point_ev": 0.242}, "mean_of_all_stacks": {"electron_barrier_ev": 1.209, "hole_barrier_ev": 2.083, "percent_with_a_gap": 90.0}, "partly_crystallised": false, "strongest_bragg_peak_of_the_cations": 0.192, "mean_atom_of_the_channel_faces": {"bonds_to_insulator_anions": 1.875, "bonds_to_insulator_cations": 0.25, "bonds_along_the_face": 0.25, "share_with_under_four_bonds": 0.0}, "largest_force_left_ev_angstrom": 0.069, "quench_ps": 13.8, "structure_from_learned_potential": {"lattice_angstrom": [[11.361, 0.0, 0.0], [0.0, 11.361, 0.0], [0.0, 0.0, 31.595]], "sites_fractional": [["Ge", 0.0502, 0.0498, 0.4464], ["Ge", 0.2288, 0.2271, 0.4662], ["Ge", 0.0061, 0.5181, 0.4446], ["Ge", 0.2252, 0.7163, 0.4476], ["Ge", 0.5194, 0.0179, 0.4566], ["Ge", 0.7361, 0.2253, 0.4498], ["Ge", 0.5313, 0.5244, 0.4484], ["Ge", 0.726, 0.7425, 0.4463], ["Ge", 0.119, 0.3577, 0.4092], ["Ge", 0.3734, 0.1282, 0.4121], ["Ge", 0.127, 0.8771, 0.4064], ["Ge", 0.3736, 0.6159, 0.4042], ["Ge", 0.632, 0.3746, 0.4055], ["Ge", 0.8792, 0.1185, 0.4045], ["Ge", 0.6133, 0.8816, 0.404], ["Ge", 0.8703, 0.634, 0.4018], ["Ge", 0.9953, 0.2486, 0.3595], ["Ge", 0.2549, 0.0015, 0.3622], ["Ge", 0.0019, 0.7559, 0.3595], ["Ge", 0.2449, 0.489, 0.3618], ["Ge", 0.4971, 0.2517, 0.3627], ["Ge", 0.7489, 0.9971, 0.3602], ["Ge", 0.4944, 0.7486, 0.3601], ["Ge", 0.7515, 0.4996, 0.3593], ["Ge", 0.125, 0.125, 0.3146], ["Ge", 0.375, 0.375, 0.3146], ["Ge", 0.125, 0.625, 0.3146], ["Ge", 0.375, 0.875, 0.3146], ["Ge", 0.625, 0.125, 0.3146], ["Ge", 0.875, 0.375, 0.3146], ["Ge", 0.625, 0.625, 0.3146], ["Ge", 0.875, 0.875, 0.3146], ["Ge", 0.0, 0.0, 0.2697], ["Ge", 0.25, 0.25, 0.2697], ["Ge", 0.0, 0.5, 0.2697], ["Ge", 0.25, 0.75, 0.2697], ["Ge", 0.5, 0.0, 0.2697], ["Ge", 0.75, 0.25, 0.2697], ["Ge", 0.5, 0.5, 0.2697], ["Ge", 0.75, 0.75, 0.2697], ["Ge", 0.125, 0.375, 0.2247], ["Ge", 0.375, 0.125, 0.2247], ["Ge", 0.125, 0.875, 0.2247], ["Ge", 0.375, 0.625, 0.2247], ["Ge", 0.625, 0.375, 0.2247], ["Ge", 0.875, 0.125, 0.2247], ["Ge", 0.625, 0.875, 0.2247], ["Ge", 0.875, 0.625, 0.2247], ["Ge", 0.0, 0.25, 0.1798], ["Ge", 0.25, 0.0, 0.1798], ["Ge", 0.0, 0.75, 0.1798], ["Ge", 0.25, 0.5, 0.1798], ["Ge", 0.5, 0.25, 0.1798], ["Ge", 0.75, 0.0, 0.1798], ["Ge", 0.5, 0.75, 0.1798], ["Ge", 0.75, 0.5, 0.1798], ["Ge", 0.125, 0.125, 0.1348], ["Ge", 0.375, 0.375, 0.1348], ["Ge", 0.125, 0.625, 0.1348], ["Ge", 0.375, 0.875, 0.1348], ["Ge", 0.625, 0.125, 0.1348], ["Ge", 0.875, 0.375, 0.1348], ["Ge", 0.625, 0.625, 0.1348], ["Ge", 0.875, 0.875, 0.1348], ["Ge", 0.9945, 0.0052, 0.0911], ["Ge", 0.2498, 0.2516, 0.0895], ["Ge", 0.0007, 0.5021, 0.0868], ["Ge", 0.2532, 0.7509, 0.0864], ["Ge", 0.4964, 0.0039, 0.0902], ["Ge", 0.7557, 0.2535, 0.0906], ["Ge", 0.4999, 0.5128, 0.0884], ["Ge", 0.758, 0.7462, 0.0907], ["Ge", 0.1359, 0.3785, 0.0396], ["Ge", 0.3633, 0.1174, 0.0432], ["Ge", 0.1138, 0.8788, 0.0469], ["Ge", 0.3994, 0.6482, 0.0375], ["Ge", 0.6411, 0.3908, 0.0485], ["Ge", 0.8909, 0.1434, 0.0443], ["Ge", 0.6533, 0.9039, 0.0525], ["Ge", 0.8548, 0.6077, 0.0416], ["Ge", 0.0678, 0.1991, 0.0008], ["Ge", 0.2035, 0.0208, 0.9977], ["Ge", 0.9772, 0.7558, 0.0054], ["Ge", 0.2929, 0.4911, 0.9969], ["Ge", 0.505, 0.2565, 0.0133], ["Ge", 0.7271, 0.0639, 0.0026], ["Ge", 0.5432, 0.8049, 0.0003], ["Ge", 0.7396, 0.4327, 0.978], ["O", 0.2168, 0.387, 0.8472], ["O", 0.3654, 0.3403, 0.7279], ["O", 0.207, 0.1726, 0.5189], ["Ti", 0.8832, 0.3766, 0.7767], ["Ti", 0.1898, 0.5893, 0.7594], ["O", 0.495, 0.4549, 0.4961], ["Si", 0.0815, 0.438, 0.8472], ["Si", 0.5185, 0.2709, 0.8572], ["N", 0.4383, 0.3609, 0.89], ["Si", 0.2213, 0.0825, 0.5592], ["O", 0.6313, 0.6326, 0.4675], ["Ti", 0.5945, 0.9144, 0.6611], ["N", 0.4681, 0.7239, 0.7597], ["N", 0.4167, 0.2499, 0.6514], ["Si", 0.4854, 0.4233, 0.9346], ["Ti", 0.7555, 0.1062, 0.6389], ["O", 0.0708, 0.0097, 0.712], ["N", 0.4382, 0.9296, 0.6698], ["Ti", 0.3692, 0.6216, 0.591], ["O", 0.6693, 0.3846, 0.5743], ["O", 0.9993, 0.7483, 0.5259], ["O", 0.7528, 0.6232, 0.8791], ["N", 0.5975, 0.0648, 0.6322], ["Si", 0.3614, 0.6325, 0.9169], ["N", 0.4998, 0.9032, 0.8137], ["Ti", 0.4857, 0.8791, 0.754], ["N", 0.3614, 0.6107, 0.8635], ["N", 0.0288, 0.4413, 0.8975], ["Ti", 0.8025, 0.3162, 0.5534], ["Ti", 0.9695, 0.0374, 0.7542], ["Ti", 0.7887, 0.8975, 0.9315], ["N", 0.6157, 0.173, 0.9835], ["N", 0.5025, 0.359, 0.8119], ["N", 0.6413, 0.8019, 0.9502], ["Si", 0.309, 0.942, 0.6944], ["Ti", 0.7078, 0.214, 0.9318], ["O", 0.1655, 0.8601, 0.8686], ["O", 0.3483, 0.0981, 0.5844], ["Ti", 0.7388, 0.6839, 0.647], ["N", 0.3446, 0.7794, 0.9258], ["O", 0.2423, 0.6767, 0.6259], ["O", 0.1991, 0.9684, 0.9448], ["Ti", 0.1263, 0.7248, 0.659], ["O", 0.324, 0.5396, 0.5437], ["Ti", 0.9077, 0.8755, 0.5198], ["Si", 0.4617, 0.01, 0.8498], ["O", 0.0802, 0.5616, 0.5614], ["O", 0.0106, 0.4577, 0.9763], ["N", 0.4702, 0.954, 0.5033], ["N", 0.4538, 0.1489, 0.8344], ["O", 0.9802, 0.991, 0.492], ["O", 0.7572, 0.1852, 0.6899], ["N", 0.5463, 0.4883, 0.7337], ["Ti", 0.7886, 0.8326, 0.7377], ["O", 0.0182, 0.5856, 0.6481], ["O", 0.6241, 0.3526, 0.6577], ["O", 0.0919, 0.6756, 0.9832], ["N", 0.0378, 0.8651, 0.6379], ["Ti", 0.6453, 0.6507, 0.9201], ["Ti", 0.7328, 0.1593, 0.747], ["O", 0.169, 0.4308, 0.758], ["Si", 0.0371, 0.6138, 0.5168], ["Ti", 0.0854, 0.7277, 0.8437], ["Si", 0.253, 0.8876, 0.9064], ["O", 0.7097, 0.0599, 0.8058], ["O", 0.0747, 0.9629, 0.7899], ["O", 0.9342, 0.7279, 0.8288], ["Ti", 0.3645, 0.8633, 0.5293], ["O", 0.8865, 0.9363, 0.5724], ["Si", 0.3714, 0.4216, 0.5191], ["N", 0.1096, 0.1082, 0.5951], ["N", 0.8189, 0.1856, 0.5894], ["O", 0.3381, 0.9583, 0.7443], ["O", 0.1056, 0.566, 0.8223], ["O", 0.4239, 0.755, 0.5712], ["Ti", 0.4247, 0.0929, 0.6344], ["Ti", 0.6317, 0.4568, 0.7827], ["O", 0.3627, 0.5474, 0.7897], ["O", 0.5471, 0.7515, 0.8783], ["N", 0.7784, 0.0558, 0.9465], ["O", 0.6075, 0.7668, 0.6388], ["O", 0.3633, 0.9715, 0.8862], ["N", 0.1202, 0.6125, 0.4703], ["Ti", 0.5136, 0.3186, 0.6989], ["N", 0.9169, 0.202, 0.7525], ["Ti", 0.683, 0.9317, 0.8325], ["Si", 0.8971, 0.8701, 0.6177], ["N", 0.9342, 0.4253, 0.7213], ["O", 0.6306, 0.1244, 0.4691], ["Ti", 0.4326, 0.2265, 0.7792], ["N", 0.0778, 0.6662, 0.7213], ["Si", 0.9769, 0.3627, 0.9385], ["O", 0.9936, 0.3435, 0.643], ["N", 0.8305, 0.3274, 0.9481], ["O", 0.137, 0.2596, 0.7072], ["Ti", 0.3641, 0.3591, 0.6105], ["Ti", 0.0902, 0.0242, 0.6496], ["Si", 0.4317, 0.5821, 0.7442], ["O", 0.0741, 0.6737, 0.897], ["O", 0.2664, 0.2139, 0.7774], ["O", 0.6447, 0.2348, 0.8789], ["O", 0.7998, 0.9408, 0.6485], ["N", 0.2609, 0.5399, 0.9431], ["O", 0.7945, 0.2808, 0.4973], ["O", 0.0469, 0.2376, 0.947], ["O", 0.96, 0.1293, 0.6564], ["O", 0.2535, 0.0458, 0.6644], ["O", 0.9375, 0.5216, 0.4969], ["Ti", 0.9788, 0.2739, 0.7], ["Ti", 0.9809, 0.215, 0.6035], ["O", 0.3048, 0.7618, 0.4911], ["O", 0.2136, 0.8329, 0.6965], ["Ti", 0.1118, 0.8474, 0.7505], ["O", 0.1846, 0.7482, 0.7888], ["O", 0.961, 0.3575, 0.568], ["O", 0.4673, 0.926, 0.9752], ["O", 0.2831, 0.3712, 0.4829], ["O", 0.393, 0.3228, 0.5554], ["N", 0.8, 0.5234, 0.7904], ["Si", 0.6145, 0.4421, 0.6178], ["N", 0.4701, 0.493, 0.6147], ["O", 0.9898, 0.3616, 0.8191], ["O", 0.7933, 0.8968, 0.8748], ["O", 0.904, 0.8367, 0.9649], ["O", 0.7325, 0.8017, 0.7935], ["Ti", 0.3594, 0.4539, 0.8424], ["O", 0.2288, 0.9468, 0.5439], ["O", 0.6169, 0.3735, 0.9453], ["O", 0.7263, 0.3118, 0.7764], ["O", 0.5763, 0.9875, 0.8826], ["O", 0.7348, 0.5801, 0.9635], ["O", 0.7142, 0.5396, 0.6289], ["O", 0.3096, 0.5947, 0.7172], ["O", 0.5935, 0.5968, 0.8174], ["N", 0.8086, 0.6923, 0.7026], ["O", 0.6299, 0.8913, 0.7201], ["Ti", 0.472, 0.6977, 0.8255], ["Si", 0.2294, 0.3095, 0.7418], ["Ti", 0.9429, 0.5838, 0.703], ["O", 0.4136, 0.373, 0.9796], ["Ti", 0.7878, 0.6552, 0.8235], ["O", 0.9473, 0.8442, 0.7463], ["O", 0.2088, 0.4138, 0.6149], ["O", 0.8491, 0.738, 0.6106], ["N", 0.5542, 0.1968, 0.738], ["Ti", 0.0943, 0.5679, 0.9381], ["N", 0.4943, 0.5733, 0.9357], ["Ti", 0.4941, 0.8704, 0.9195], ["O", 0.7823, 0.8198, 0.4901], ["O", 0.8108, 0.0047, 0.739], ["Ti", 0.0612, 0.4641, 0.6068]]}, "structure_after_r2scan": {"lattice_angstrom": [[11.361, 0.0, 0.0], [0.0, 11.361, 0.0], [0.0, 0.0, 31.595]], "sites_fractional": [["Ge", 0.0408, 0.0449, 0.448], ["Ge", 0.2132, 0.2052, 0.4684], ["Ge", 0.0081, 0.5111, 0.4421], ["Ge", 0.2219, 0.7123, 0.4477], ["Ge", 0.5117, 0.0062, 0.4585], ["Ge", 0.7271, 0.222, 0.4494], ["Ge", 0.5196, 0.5169, 0.4478], ["Ge", 0.7181, 0.7311, 0.4474], ["Ge", 0.123, 0.3542, 0.406], ["Ge", 0.3661, 0.1254, 0.4114], ["Ge", 0.1261, 0.8761, 0.4075], ["Ge", 0.3687, 0.6151, 0.4035], ["Ge", 0.6258, 0.372, 0.4054], ["Ge", 0.8753, 0.1203, 0.4052], ["Ge", 0.6119, 0.8749, 0.4035], ["Ge", 0.8669, 0.6292, 0.4009], ["Ge", 0.9934, 0.2458, 0.3587], ["Ge", 0.252, 0.9987, 0.3615], ["Ge", 1.0, 0.755, 0.3603], ["Ge", 0.2434, 0.4885, 0.3605], ["Ge", 0.4942, 0.2474, 0.3626], ["Ge", 0.7475, 0.9958, 0.3608], ["Ge", 0.4921, 0.7457, 0.3595], ["Ge", 0.7473, 0.4954, 0.3589], ["Ge", 0.125, 0.125, 0.3146], ["Ge", 0.375, 0.375, 0.3146], ["Ge", 0.125, 0.625, 0.3146], ["Ge", 0.375, 0.875, 0.3146], ["Ge", 0.625, 0.125, 0.3146], ["Ge", 0.875, 0.375, 0.3146], ["Ge", 0.625, 0.625, 0.3146], ["Ge", 0.875, 0.875, 0.3146], ["Ge", 0.0, 0.0, 0.2697], ["Ge", 0.25, 0.25, 0.2697], ["Ge", 0.0, 0.5, 0.2697], ["Ge", 0.25, 0.75, 0.2697], ["Ge", 0.5, 0.0, 0.2697], ["Ge", 0.75, 0.25, 0.2697], ["Ge", 0.5, 0.5, 0.2697], ["Ge", 0.75, 0.75, 0.2697], ["Ge", 0.125, 0.375, 0.2247], ["Ge", 0.375, 0.125, 0.2247], ["Ge", 0.125, 0.875, 0.2247], ["Ge", 0.375, 0.625, 0.2247], ["Ge", 0.625, 0.375, 0.2247], ["Ge", 0.875, 0.125, 0.2247], ["Ge", 0.625, 0.875, 0.2247], ["Ge", 0.875, 0.625, 0.2247], ["Ge", 0.0, 0.25, 0.1798], ["Ge", 0.25, 0.0, 0.1798], ["Ge", 0.0, 0.75, 0.1798], ["Ge", 0.25, 0.5, 0.1798], ["Ge", 0.5, 0.25, 0.1798], ["Ge", 0.75, 0.0, 0.1798], ["Ge", 0.5, 0.75, 0.1798], ["Ge", 0.75, 0.5, 0.1798], ["Ge", 0.125, 0.125, 0.1348], ["Ge", 0.375, 0.375, 0.1348], ["Ge", 0.125, 0.625, 0.1348], ["Ge", 0.375, 0.875, 0.1348], ["Ge", 0.625, 0.125, 0.1348], ["Ge", 0.875, 0.375, 0.1348], ["Ge", 0.625, 0.625, 0.1348], ["Ge", 0.875, 0.875, 0.1348], ["Ge", 0.9955, 0.9999, 0.0908], ["Ge", 0.2512, 0.2484, 0.09], ["Ge", 0.0046, 0.4905, 0.0865], ["Ge", 0.2549, 0.7451, 0.0865], ["Ge", 0.4965, 0.0015, 0.0905], ["Ge", 0.7576, 0.2487, 0.0907], ["Ge", 0.503, 0.5087, 0.0876], ["Ge", 0.7513, 0.7486, 0.0913], ["Ge", 0.1353, 0.3663, 0.0394], ["Ge", 0.3617, 0.1114, 0.0433], ["Ge", 0.116, 0.8715, 0.0469], ["Ge", 0.3958, 0.638, 0.0362], ["Ge", 0.6412, 0.3822, 0.0477], ["Ge", 0.885, 0.132, 0.0435], ["Ge", 0.6448, 0.8964, 0.0505], ["Ge", 0.8707, 0.6217, 0.0465], ["Ge", 0.0635, 0.1867, 0.0021], ["Ge", 0.2021, 0.0118, 0.9969], ["Ge", 0.9842, 0.7512, 0.0013], ["Ge", 0.287, 0.4801, 0.9965], ["Ge", 0.503, 0.2477, 0.0137], ["Ge", 0.7205, 0.0525, 0.0015], ["Ge", 0.5345, 0.7952, 0.999], ["Ge", 0.7302, 0.4163, 0.9753], ["O", 0.2069, 0.3609, 0.8452], ["O", 0.3503, 0.3222, 0.7286], ["O", 0.2023, 0.1442, 0.5199], ["Ti", 0.8669, 0.3542, 0.7771], ["Ti", 0.1731, 0.5684, 0.7572], ["O", 0.4738, 0.4375, 0.4924], ["Si", 0.0715, 0.4115, 0.8467], ["Si", 0.5016, 0.2487, 0.8568], ["N", 0.4254, 0.3406, 0.8899], ["Si", 0.2093, 0.0618, 0.5623], ["O", 0.619, 0.6252, 0.4679], ["Ti", 0.5801, 0.8984, 0.6666], ["N", 0.4558, 0.7023, 0.7574], ["N", 0.3921, 0.2347, 0.6528], ["Si", 0.4733, 0.4049, 0.9339], ["Ti", 0.7298, 0.0929, 0.6385], ["O", 0.0594, 0.0001, 0.7133], ["N", 0.4253, 0.9126, 0.6835], ["Ti", 0.3478, 0.6034, 0.5911], ["O", 0.6553, 0.3829, 0.5742], ["O", 0.9891, 0.7373, 0.5235], ["O", 0.7359, 0.5897, 0.8797], ["N", 0.5722, 0.0479, 0.6359], ["Si", 0.3507, 0.6138, 0.9162], ["N", 0.4813, 0.8814, 0.8113], ["Ti", 0.4674, 0.8571, 0.7506], ["N", 0.3499, 0.5905, 0.8629], ["N", 0.0243, 0.415, 0.8975], ["Ti", 0.7842, 0.3046, 0.5545], ["Ti", 0.9559, 0.0229, 0.7551], ["Ti", 0.7761, 0.879, 0.9305], ["N", 0.6074, 0.1589, 0.983], ["N", 0.4862, 0.3378, 0.8118], ["N", 0.6303, 0.7852, 0.9489], ["Si", 0.2837, 0.9155, 0.6963], ["Ti", 0.6948, 0.1954, 0.9302], ["O", 0.1455, 0.8325, 0.8712], ["O", 0.3333, 0.0859, 0.5882], ["Ti", 0.718, 0.6712, 0.6493], ["N", 0.3332, 0.7603, 0.9251], ["O", 0.2186, 0.6551, 0.6247], ["O", 0.1911, 0.9526, 0.945], ["Ti", 0.1022, 0.7035, 0.6585], ["O", 0.3085, 0.5251, 0.5419], ["Ti", 0.8984, 0.8662, 0.5199], ["Si", 0.4426, 0.9881, 0.8476], ["O", 0.0658, 0.5461, 0.5594], ["O", 0.9904, 0.443, 0.9752], ["N", 0.4641, 0.948, 0.5063], ["N", 0.4363, 0.1283, 0.8336], ["O", 0.9717, 0.9844, 0.4931], ["O", 0.7375, 0.1664, 0.6903], ["N", 0.5326, 0.4659, 0.7324], ["Ti", 0.7919, 0.8142, 0.7404], ["O", 0.9912, 0.5668, 0.6436], ["O", 0.6026, 0.3277, 0.6548], ["O", 0.0925, 0.6582, 0.9826], ["N", 0.0111, 0.849, 0.6387], ["Ti", 0.6332, 0.6308, 0.92], ["Ti", 0.7182, 0.1376, 0.747], ["O", 0.1554, 0.4092, 0.7593], ["Si", 0.029, 0.6028, 0.5151], ["Ti", 0.0651, 0.6993, 0.8449], ["Si", 0.2386, 0.8665, 0.9066], ["O", 0.6925, 0.0344, 0.8029], ["O", 0.0695, 0.9646, 0.7941], ["O", 0.9155, 0.7006, 0.8291], ["Ti", 0.3593, 0.8485, 0.5318], ["O", 0.8691, 0.9229, 0.5721], ["Si", 0.3538, 0.4056, 0.5183], ["N", 0.092, 0.0894, 0.5954], ["N", 0.7975, 0.1734, 0.5895], ["O", 0.2894, 0.9225, 0.7482], ["O", 0.0921, 0.5425, 0.8241], ["O", 0.41, 0.7366, 0.5726], ["Ti", 0.4014, 0.078, 0.6399], ["Ti", 0.6146, 0.433, 0.7821], ["O", 0.3542, 0.5309, 0.7898], ["O", 0.5376, 0.7303, 0.8777], ["N", 0.7613, 0.0378, 0.9447], ["O", 0.5846, 0.7535, 0.643], ["O", 0.3453, 0.9474, 0.8836], ["N", 0.1171, 0.6062, 0.4691], ["Ti", 0.4974, 0.3009, 0.699], ["N", 0.9011, 0.1828, 0.7519], ["Ti", 0.665, 0.9073, 0.8307], ["Si", 0.8716, 0.8549, 0.6175], ["N", 0.9141, 0.4007, 0.7208], ["O", 0.623, 0.1151, 0.4643], ["Ti", 0.4145, 0.2065, 0.7784], ["N", 0.0626, 0.6252, 0.7172], ["Si", 0.9649, 0.3423, 0.9382], ["O", 0.9807, 0.325, 0.6421], ["N", 0.8183, 0.3091, 0.9458], ["O", 0.1228, 0.2436, 0.7054], ["Ti", 0.3466, 0.3396, 0.6095], ["Ti", 0.0698, 0.0036, 0.6507], ["Si", 0.4178, 0.5602, 0.7431], ["O", 0.0439, 0.6496, 0.8988], ["O", 0.2498, 0.1885, 0.7749], ["O", 0.6282, 0.2117, 0.8779], ["O", 0.7732, 0.9277, 0.6471], ["N", 0.2511, 0.5201, 0.942], ["O", 0.7801, 0.2732, 0.4978], ["O", 0.0371, 0.2203, 0.9487], ["O", 0.94, 0.1101, 0.6554], ["O", 0.2383, 0.0173, 0.6635], ["O", 0.9324, 0.512, 0.4926], ["Ti", 0.9632, 0.254, 0.6994], ["Ti", 0.9631, 0.1969, 0.6036], ["O", 0.3052, 0.7541, 0.491], ["O", 0.1893, 0.8082, 0.6939], ["Ti", 0.1214, 0.8552, 0.7589], ["O", 0.1632, 0.7265, 0.7896], ["O", 0.9446, 0.3396, 0.5673], ["O", 0.4551, 0.9101, 0.9731], ["O", 0.2586, 0.3518, 0.4842], ["O", 0.3803, 0.3065, 0.5539], ["N", 0.7828, 0.5001, 0.7898], ["Si", 0.5953, 0.4285, 0.6186], ["N", 0.4495, 0.4768, 0.6145], ["O", 0.9767, 0.3384, 0.8189], ["O", 0.7749, 0.8739, 0.8743], ["O", 0.8986, 0.8231, 0.9628], ["O", 0.7206, 0.779, 0.7943], ["Ti", 0.3469, 0.4335, 0.8421], ["O", 0.223, 0.9248, 0.5482], ["O", 0.6064, 0.3575, 0.9438], ["O", 0.7108, 0.2894, 0.7766], ["O", 0.5575, 0.9668, 0.8801], ["O", 0.7272, 0.5672, 0.9663], ["O", 0.6916, 0.5234, 0.6353], ["O", 0.2954, 0.571, 0.7166], ["O", 0.5813, 0.5755, 0.8158], ["N", 0.802, 0.682, 0.702], ["O", 0.6206, 0.8725, 0.7237], ["Ti", 0.4579, 0.6752, 0.8234], ["Si", 0.2136, 0.2898, 0.7411], ["Ti", 0.9249, 0.5568, 0.6997], ["O", 0.4063, 0.3584, 0.9801], ["Ti", 0.7684, 0.629, 0.8239], ["O", 0.9491, 0.8289, 0.7505], ["O", 0.1938, 0.3979, 0.6122], ["O", 0.8194, 0.7249, 0.6091], ["N", 0.5351, 0.1767, 0.737], ["Ti", 0.0813, 0.5446, 0.9376], ["N", 0.4832, 0.5546, 0.9351], ["Ti", 0.4825, 0.8506, 0.9171], ["O", 0.7717, 0.8125, 0.4903], ["O", 0.8034, 0.9849, 0.7367], ["Ti", 0.0441, 0.4468, 0.6049]]}, "definitions": "The barrier for holes is the channel's valence edge less the insulator's, and that for electrons is the insulator's conduction edge less the channel's. By our own rule, the glass's valence edge passes over one filled level for every 20 anions, which in oxides usually puts it 0.2 to 0.7 eV under the highest, and with nitrogen can put it further. Its conduction edge passes over up to as many empty levels that are spread over fewer than ten atoms.", "run_times": ["r²SCAN and HSE06 on the channel's crystal in our DFT code (8 atoms): 44 s on 16 vCPUs (Intel Xeon).", "melt, quench and vibrations of the glass with PET-MAD, 6 runs (110 atoms): 1,357 to 1,511 s each on 4 vCPUs (Intel Xeon).", "r²SCAN relaxation of the glass in our DFT code, 6 runs (110 atoms): 198 to 431 s each on 16 vCPUs (AMD EPYC, Intel Xeon).", "levels of the glass in our DFT code, once with HSE06 and twice with dielectric-dependent PBE0, 6 runs (110 atoms): 346 to 658 s each on 16 vCPUs (AMD EPYC, Intel Xeon).", "melt and quench of the insulator on the channel with PET-MAD, 10 runs (239 atoms): 668 to 1,342 s each on 16 vCPUs (AMD EPYC, Intel Xeon).", "r²SCAN relaxation of the stack in our DFT code, 10 runs (239 atoms): 258 to 755 s each on 16 vCPUs (AMD EPYC, Intel Xeon)."]}